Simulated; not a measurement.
{"formula": "La5Zn5Ga2", "space_group": "C2/m", "property": "Bader charges", "method": {"name": "r²SCAN, with Bader's analysis of the density", "program": "our DFT code", "known_error": "In our tests on over 100 crystals, our DFT code's and VASP's mean charges of an element differed by 0.01 e in the median, and by about 0.3 e at most, in perchlorates, where our DFT code's match a calculation with all the electrons."}, "notes": ["Sites are numbered by element in the order of the structure's list, and are given only where an element's atoms differ by 0.05 e or more.", "A Bader charge is not an oxidation state: in a salt it's usually smaller, and in an alloy it also counts how the atoms share the space.", "Our own script averages the atoms' charges, and gives any maximum of the density on a bond between two like atoms of a non-metal or metalloid to those atoms.", "Electrons between the atoms, as in an electride, count as an atom's unless the density has a maximum there."], "values": {"mean_charges_e": {"La": 1.24, "Zn": -0.84, "Ga": -0.99}, "charges_of_unlike_sites_e": {"La1": 1.39, "La2": 1.21, "La3": 1.2, "Zn1": -0.84, "Zn2": -0.61, "Zn3": -1.09}, "mean_basin_volumes_Å3": {"La": 25.9, "Zn": 25.7, "Ga": 24.6}}, "structure": {"cell": {"a": 15.863, "b": 4.33, "c": 11.576, "beta": 129.5}, "sites": [["La", "2a", 0, 0, 0], ["La", "4i", 0.301, 0, 0.397], ["La", "4i", 0.3799, 0, 0.1943], ["Zn", "2c", 0, 0, 0.5], ["Zn", "4i", 0.0766, 0, 0.3504], ["Zn", "4i", 0.2986, 0, 0.8617], ["Ga", "4i", 0.3959, 0, 0.7395]], "relaxed_in": "r²SCAN", "starting_structure": "a calculated one from the Alexandria database"}, "ground_state": {"method": "r²SCAN", "program": "our DFT code", "energy_above_hull_meV_per_atom": 94, "magnetic_order": "none"}, "run_times": {"this_property": ["Our DFT code, r²SCAN single point with Bader charges (12 atoms, 300 k-points): 26 s on 16 vCPUs (Intel Xeon)."]}}